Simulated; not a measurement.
{"formula": "K3NaMnCl6", "space_group": "R-3c", "property": "phonon spectrum", "method": {"name": "harmonic phonons by finite displacements in r²SCAN+U+rVV10", "program": "The DFT code for the forces and phonopy 4.13 for the interpolation, with our own scripts for the force constants and sums", "known_error": "In our tests of r²SCAN on magnetic insulators, mostly with a U, the highest optical frequency at Γ, without any longitudinal shift, was typically 1% from the measured one and at worst 35% (17 crystals), and the entropy, which lacks the spins' part, up to 22% too low (4)."}, "notes": ["The force constants are from frozen waves at 4 distinct wavevectors, on a superlattice that is at least 16 Å across.", "The LO–TO splitting is from Born charges and ε∞ found by perturbation theory with PBEsol+U, on the crystal as relaxed in PBEsol+U, with a U of 3.9 eV on Mn, so the longitudinal modes and the highest frequency are less sure than the rest.", "The optical frequencies at Γ are without the shift of the longitudinal modes.", "The sums over the modes are given whether or not the crystal survives to each temperature, and leave out anharmonicity, thermal expansion and the spins' part.", "An instability between the calculated wavevectors could be missed, as could a weak one to a uniform strain.", "The Debye temperature is that of a Debye spectrum with the same mean frequency, and can lie far from the usual one, which rests on the sound waves.", "The dispersion's lines are in the reciprocal axes of the conventional cell, and run from Γ up to the wave that doubles the primitive cell. A point with * is interpolated, which is least sure for the lowest branches, and can make a real mode imaginary. At ζ = 0 the longitudinal modes have their shift for that direction.", "Wavevectors q are in the reciprocal axes of the conventional cell.", "The remaining notes are on the crystal's structure and ground state.", "In our tests on five chlorides and bromides, the gap in r²SCAN with a U was up to 1.5 eV too narrow.", "r²SCAN+U+rVV10 can choose the wrong magnetic order, or give one to a crystal that really has none."], "caution": "The crystal's structure or ground state is in some doubt; see the notes after the results.", "values": {"has_imaginary_modes": false, "highest_frequency_cm-1": 258, "optical_frequencies_at_gamma_cm-1": [61, 61, 79, 79, 82, 84, 87, 89, 92, 92, 94, 99, 99, 103, 108, 108, 108, 109, 109, 109, 109, 112, 112, 112, 116, 127, 127, 128, 129, 129, 132, 135, 135, 146, 146, 148, 148, 153, 153, 157, 157, 160, 166, 168, 168, 172, 172, 173, 173, 175, 184, 185, 195, 195, 207, 207, 211, 222, 222, 228, 232, 239, 242], "highest_longitudinal_frequency_at_gamma_cm-1": 258, "frequencies_at_zone_boundary_cm-1": {"q = (1/2, 0, 1/2)": [44, 44, 49, 49, 69, 69, 77, 77, 80, 80, 86, 86, 95, 95, 96, 96, 100, 100, 105, 105, 108, 108, 116, 116, 117, 117, 118, 118, 121, 121, 125, 125, 130, 130, 138, 138, 142, 142, 146, 146, 158, 158, 160, 160, 162, 162, 164, 164, 169, 169, 176, 176, 181, 181, 191, 191, 202, 202, 217, 217, 231, 231, 241, 241, 246, 246], "q = (0, 1/2, 1)": [50, 52, 55, 61, 62, 66, 67, 71, 86, 88, 89, 89, 91, 99, 99, 101, 103, 104, 104, 104, 107, 108, 110, 111, 112, 114, 114, 116, 120, 120, 128, 128, 129, 135, 139, 140, 141, 144, 145, 149, 150, 152, 152, 154, 157, 158, 163, 169, 170, 172, 174, 180, 181, 184, 185, 191, 196, 211, 212, 222, 225, 240, 241, 242, 246, 252], "q = (0, 0, 3/2)": [65, 65, 67, 67, 67, 67, 72, 72, 72, 72, 78, 78, 98, 98, 98, 98, 105, 105, 108, 108, 108, 108, 108, 108, 116, 116, 116, 116, 117, 117, 130, 130, 130, 130, 135, 135, 141, 141, 141, 141, 156, 156, 156, 156, 163, 163, 163, 163, 164, 164, 180, 180, 180, 180, 186, 186, 197, 197, 234, 234, 234, 234, 240, 240, 247, 247]}, "dispersion_cm-1": {"(ζ, 0, 0)": {"ζ = 0": [0, 0, 0, 61, 61, 79, 79, 82, 84, 87, 89, 92, 92, 94, 99, 99, 103, 107, 108, 108, 109, 109, 109, 111, 111, 112, 112, 116, 127, 127, 128, 129, 131, 132, 135, 146, 146, 148, 148, 151, 153, 154, 157, 157, 160, 166, 168, 168, 172, 173, 173, 175, 184, 185, 186, 195, 195, 207, 211, 211, 222, 228, 232, 239, 242, 257], "ζ = 3/4*": [50, 52, 54, 59, 69, 72, 72, 75, 76, 77, 80, 85, 96, 96, 100, 101, 103, 104, 105, 108, 109, 109, 111, 113, 114, 114, 117, 117, 119, 123, 124, 127, 128, 135, 139, 139, 141, 141, 147, 148, 151, 151, 154, 154, 156, 161, 162, 167, 168, 172, 174, 175, 182, 185, 186, 189, 191, 214, 216, 219, 231, 239, 241, 242, 248, 248], "ζ = 3/2": [50, 52, 55, 61, 62, 66, 67, 71, 86, 88, 89, 89, 91, 99, 99, 101, 103, 104, 104, 104, 107, 108, 110, 111, 112, 114, 114, 116, 120, 120, 128, 128, 129, 135, 139, 140, 141, 144, 145, 149, 150, 152, 152, 154, 157, 158, 163, 169, 170, 172, 174, 180, 181, 184, 185, 191, 196, 211, 212, 222, 225, 240, 241, 242, 246, 252]}, "(ζ, ζ, 0)": {"ζ = 0": [0, 0, 0, 61, 61, 79, 79, 82, 84, 87, 89, 92, 92, 94, 99, 99, 103, 107, 108, 108, 109, 109, 109, 111, 111, 112, 112, 116, 127, 127, 128, 129, 131, 132, 135, 146, 146, 148, 148, 151, 153, 154, 157, 157, 160, 166, 168, 168, 172, 173, 173, 175, 184, 185, 186, 195, 195, 207, 211, 211, 222, 228, 232, 239, 242, 257], "ζ = 1/3*": [41, 41, 57, 60, 65, 69, 71, 77, 77, 79, 90, 90, 96, 96, 97, 97, 100, 104, 106, 106, 109, 110, 110, 113, 113, 114, 117, 118, 120, 120, 126, 127, 134, 136, 139, 140, 141, 144, 146, 149, 151, 153, 154, 154, 157, 161, 163, 168, 172, 172, 174, 179, 181, 185, 187, 188, 197, 210, 213, 220, 224, 239, 240, 241, 242, 254], "ζ = 1/2": [50, 52, 55, 61, 62, 66, 67, 71, 86, 88, 89, 89, 91, 99, 99, 101, 103, 104, 104, 104, 107, 108, 110, 111, 112, 114, 114, 116, 120, 120, 128, 128, 129, 135, 139, 140, 141, 144, 145, 149, 150, 152, 152, 154, 157, 158, 163, 169, 170, 172, 174, 180, 181, 184, 185, 191, 196, 211, 212, 222, 225, 240, 241, 242, 246, 252]}, "(0, 0, ζ)": {"ζ = 0": [0, 0, 0, 61, 61, 79, 79, 82, 84, 87, 89, 92, 92, 94, 99, 99, 103, 107, 108, 108, 109, 109, 109, 109, 112, 112, 113, 116, 127, 127, 129, 129, 129, 132, 135, 135, 146, 146, 148, 148, 153, 153, 157, 157, 160, 168, 168, 168, 172, 172, 173, 173, 175, 185, 195, 195, 207, 207, 211, 222, 222, 228, 228, 239, 242, 258], "ζ = 3/4*": [40, 40, 64, 64, 66, 68, 74, 75, 75, 76, 82, 82, 95, 95, 96, 103, 105, 105, 109, 110, 110, 110, 114, 114, 114, 116, 116, 120, 120, 122, 126, 126, 128, 134, 136, 136, 140, 140, 149, 149, 152, 152, 152, 160, 160, 162, 162, 166, 169, 169, 171, 171, 183, 188, 189, 189, 191, 214, 214, 220, 237, 237, 239, 240, 241, 254], "ζ = 3/2": [65, 65, 67, 67, 67, 67, 72, 72, 72, 72, 78, 78, 98, 98, 98, 98, 105, 105, 108, 108, 108, 108, 108, 108, 116, 116, 116, 116, 117, 117, 130, 130, 130, 130, 135, 135, 141, 141, 141, 141, 156, 156, 156, 156, 163, 163, 163, 163, 164, 164, 180, 180, 180, 180, 186, 186, 197, 197, 234, 234, 234, 234, 240, 240, 247, 247]}}, "density_of_states": {"bin_width_cm-1": 20, "percent_of_modes": [0, 1, 4, 9, 10, 19, 11, 13, 12, 7, 3, 5, 5]}, "mean_frequency_cm-1": 138, "mean_frequency_by_element_cm-1": {"K": 113, "Na": 154, "Mn": 156, "Cl": 145}, "debye_temperature_of_the_mean_frequency_K": 265, "widest_gap_cm-1": 0, "zero_point_energy_meV_per_atom": 25.7, "vibrational_free_energy_meV_per_atom": {"50 K": 25, "100 K": 20, "200 K": -2, "298 K": -36, "600 K": -183, "1000 K": -438}, "vibrational_entropy_J_per_K_mol_atoms": {"50 K": 4.4, "100 K": 13.9, "200 K": 28.2, "298 K": 37.6, "600 K": 54.6, "1000 K": 67.3}, "isochoric_heat_capacity_J_per_K_mol_atoms": {"50 K": 9.1, "100 K": 17.9, "200 K": 22.8, "298 K": 23.9, "600 K": 24.7, "1000 K": 24.8}, "isochoric_specific_heat_at_298_K_J_per_g_K": 0.645, "mean_on_site_force_constant_N_per_m": {"K": 32, "Na": 36, "Mn": 93, "Cl": 50}, "rms_displacement_along_one_axis_at_298_K_Å": {"K": 0.147, "Na": 0.154, "Mn": 0.118, "Cl": 0.137}, "rms_displacement_along_one_axis_at_0_K_Å": {"K": 0.065, "Na": 0.075, "Mn": 0.051, "Cl": 0.063}, "rms_displacement_by_axis_at_298_K_Å": {"K": {"c": 0.152, "perpendicular to c": 0.145}, "Na": {"c": 0.122, "perpendicular to c": 0.168}, "Mn": {"c": 0.111, "perpendicular to c": 0.121}, "Cl": {"c": 0.132, "perpendicular to c": 0.14}}}, "structure": {"cell": {"a": 11.932, "c": 13.778}, "sites": [["K", "18e", 0.3793, 0, 0.25], ["Na", "6a", 0, 0, 0.25], ["Mn", "6b", 0, 0, 0], ["Cl", "36f", 0.0282, 0.1834, 0.3898]], "relaxed_in": "r²SCAN+U+rVV10 (U = 1.7 eV on Mn)", "starting_structure": "a measured one from the Crystallography Open Database"}, "ground_state": {"method": "r²SCAN+U+rVV10", "program": "dft", "energy_above_hull_meV_per_atom": 0, "magnetic_order": "antiferromagnetic", "kind_of_order_is_decided_in_this_method": false}, "notes_on_the_results": {"notes": ["The zone's boundary is listed only where a wave doubles the cell. The softest mode there has 52% of its kinetic energy on Cl, 29% on K and 12% on Mn, and moves the atoms mostly perpendicular to c.", "The spectrum has no gap wider than 6 cm⁻¹.", "The forces are those of its calculated antiferromagnetic order at 0 K.", "The remaining notes are on the crystal's structure and ground state.", "The magnetic order is undecided, since the lowest states are too close to rank with confidence.", "The gap depends on the order: in r²SCAN+U+rVV10 and on the same k-points, another state, with a net moment of 5.0 μB per formula unit, has a gap that is 0.17 eV narrower."]}, "run_times": {"this_property": ["r²SCAN+U+rVV10 single point (22 atoms, 16 k-points, spin-polarised): 37 s on 4 vCPUs (AMD EPYC).", "r²SCAN+U+rVV10 single point, 56 runs (spin-polarised): from 9 s (22 atoms, 16 k-points) to 34 s (44 atoms, 8 k-points) on 16 vCPUs (AMD EPYC), summing to 22 min.", "PBEsol+U single point (22 atoms, 3×3×3 k-mesh, spin-polarised): 15 s on 4 vCPUs (AMD EPYC).", "PBEsol+U single point (22 atoms, 80 k-points, spin-polarised): 13 s on 16 vCPUs (AMD EPYC).", "PBEsol+U relaxation (22 atoms, 3×3×3 k-mesh, spin-polarised, 4 steps): 9 s on 16 vCPUs (AMD EPYC).", "PBEsol+U single point with band energies, 2 runs (22 atoms, 80 k-points, spin-polarised): 10 s (bands at 25 k-points) and 21 s (bands at 34 k-points) on 16 vCPUs (AMD EPYC).", "PBEsol+U DFPT permittivity and Born charges with their ground state (22 atoms, 3×3×3 k-mesh, further k-points of its own for the field's response, spin-polarised): 43 s on 16 vCPUs (AMD EPYC).", "phonopy, phonon spectrum and thermal properties from given force constants (22 atoms): 4 s on 4 vCPUs (AMD EPYC).", "phonopy, phonon density of states from given force constants (22 atoms): 3 s on 4 vCPUs (AMD EPYC).", "phonopy, phonon dispersion from given force constants (22 atoms): 2 s on 4 vCPUs (AMD EPYC).", "Together these used 6.5 vCPU-hours."]}}